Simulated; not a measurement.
{"formula": "Zn7P10", "space_group": "Fdd2", "property": "spin–orbit splittings at the band edges", "method": {"name": "r²SCAN with spin–orbit coupling", "program": "dft", "known_error": "In our tests on 11 semiconductors with no atom heavier than tellurium, r²SCAN's split-off energies were typically 5% under the measured ones (in Carrier and Wei, arXiv:cond-mat/0403409), while its gaps are usually too narrow, and its spin splittings have had only one test against measurement (Sakano et al., arXiv:1205.3005)."}, "notes": ["The bands, and so the gap, were made self-consistent with spin–orbit coupling, with no atom moved.", "Coordinates of k are in the reciprocal axes of the conventional cell.", "The remaining notes are on the crystal's structure and ground state.", "The gap in r²SCAN is typically 20 to 30% too narrow, by our tests."], "values": {"r²SCAN_gap_without_the_coupling_eV": 1.68, "r²SCAN_gap_with_the_coupling_eV": 1.68, "valence_top_at": "near k = (0, 0, 0.42)", "conduction_bottom_at": "near k = (1, 1, 0.08)", "valence_spin_splitting_meV": 0, "conduction_spin_splitting_meV": 0}, "structure": {"cell": {"a": 21.507, "b": 26.074, "c": 4.36}, "sites": [["Zn", "8a", 0, 0, 0], ["Zn", "16b", 0.0002, 0.2019, 0.4709], ["Zn", "16b", 0.1117, 0.2896, 0.6666], ["Zn", "16b", 0.1204, 0.4226, 0.2698], ["P", "16b", 0.036, 0.1376, 0.821], ["P", "16b", 0.0416, 0.0611, 0.6375], ["P", "16b", 0.0439, 0.4402, 0.8615], ["P", "16b", 0.0497, 0.3696, 0.5967], ["P", "16b", 0.0798, 0.2482, 0.2149]], "relaxed_in": "r²SCAN", "starting_structure": "a calculated one from the Materials Cloud three-dimensional crystals database, as copied in the data set Massive Atomic Diversity"}, "ground_state": {"method": "r²SCAN", "program": "dft", "energy_above_hull_meV_per_atom": 71, "magnetic_order": "none"}, "notes_on_the_results": {"notes": ["Without the coupling, neither edge is a threefold level that lies clear of the other bands, so no split-off energy is given.", "Spins at the valence edge: the band's two branches lie within 1 meV of each other. The edge is a valley away from the k-points at which time reversal makes them meet, so it has no linear coefficient.", "Spins at the conduction edge: the band's two branches lie within 1 meV of each other. The edge lies 0.120 Å⁻¹ from the zone-boundary point k = (1, 1, 0), where time reversal makes them meet, and 176 meV lower than the band there. That is more than the splitting, so the edge has been moved by something else, and no linear coefficient describes it."]}, "run_times": {"this_property": ["r²SCAN+SOC single point with band energies (34 atoms, 24 k-points, with a search for the band edges over many further k-points): 3.0 min on 16 vCPUs (AMD EPYC)."]}}